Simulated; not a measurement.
{"property": "adsorption energy", "adsorbate": "pyridine", "adsorbate_name": "pyridine", "adsorbate_formula": "C5H5N", "surface": "bare rutile SnO₂(110)", "series": ["Adsorption of pyridine on bare oxides, changing the oxide", "Adsorption of pyridine on the bare (110) faces of rutile oxides, changing the metal", "Adsorption of pyridine on rutile SnO₂(110), changing how the surface is ended"], "definition": "The energy of the slab with one adsorbate, less those of the relaxed clean slab and the free adsorbate, so that a negative one means binding. It has no zero-point, thermal or spin–orbit term.", "method": "Plane-wave PAW DFT, with a dipole correction and Gaussian smearing of 0.01 eV, extrapolated to none. r²SCAN+rVV10 relaxed the slabs at a cutoff of 570 eV with the Γ point. rev-vdW-DF2, RPBE-D3, HSE06-D3 and ωB97M-V are self-consistent single points on those structures, at 510 eV (570 for ωB97M-V). D3 is the dftd3 library's, with zero damping for RPBE and Becke–Johnson damping for HSE06. The free adsorbate is in a box, at Γ, relaxed from a conformer that the learned potential OrbMol chose. The DFT code's cutoffs are the middle of a smooth edge, and its single points have its search for lower electronic states. The slab's runs have no spin, and that with the adsorbate was tested for a magnetic state. Another of this case's structures may have a partly filled band, so this one and the clean slab also had single points with a Γ-centred 3×3 mesh. Those move its energy in r²SCAN+rVV10 only by 0.00 eV, and the first mesh's values are kept. The lowest few structures were ranked again on the denser mesh, which gives the other relaxed structures' energies.", "slab": "The slab was cut from the bulk crystal, with 4 trilayers, of which the lowest 2 are held. Its back is bare and relaxed. Its cell has 96 O and 48 Sn, and one adsorbate on one side, which is 0.78 per nm².", "search": "The learned potential PET-MAD with D3 and another learned potential proposed poses from 240 starts and 64 further moves. DFT took a few steps in 10 trials, and went on to relax 3. The search was for the whole molecule, and didn't look for its reactions, whose products may lie much lower. Starts were put in contact, so a barrier may lie between the gas and a structure here.", "known_errors": "Against 25 measured energies of small molecules on bare MgO, TiO₂ and ZnO, r²SCAN+rVV10 passed our check. It missed them by 0.12 eV on average (20% of their mean), always binding too strongly, and changes between like cases by 0.08 eV (23%). The other methods' errors in the energies were 9% in rev-vdW-DF2, 17% in RPBE-D3, 24% in HSE06-D3 and 19% in ωB97M-V. In 76 adsorptions of molecules on silicon and, less often, its oxide and nitride, mostly weak ones, the mean differences from our values corrected to CCSD(T) were 8% (0.05 eV) for r²SCAN+rVV10, 10% for rev-vdW-DF2, 12% for ωB97M-V, 15% for RPBE-D3 and 17% for HSE06-D3. In 70 random cases, two searches that were at least as thorough as this one differed by over 0.05 eV in five (by up to 1.2 eV, or about 50%), and in a sixth only one of them found a minimum with the molecule whole. So a lower structure is missed in a few per cent or more. In 25 cases, 1.3 to 2 times the area moved the energy by 0.02 eV on average (1%), and 0.19 at most. In 27 cases on nine crystalline faces, a slab half as thick again moved it by 0.01 eV on average (1%) and 0.08 at most, but on rutile TiO₂(110) the thickness moved it by up to 0.3 eV (12%).", "notes": ["Binding on this face changes with the number of layers. On the bare slab, split water is bound about 0.1 eV (6%) more weakly than with five or six."], "adsorption_energy_eV": {"r²SCAN+rVV10": -2.06, "rev-vdW-DF2": -1.79, "RPBE-D3": -1.63, "HSE06-D3": -2.07, "ωB97M-V": -2.14}, "agreement": "The 5 functionals agree on the sign. They span 0.51 eV, or 25% of r²SCAN+rVV10's value.", "log10_of_the_desorption_rate_per_s": {"about": "Only an estimate, which takes the binding energy for the barrier. Its prefactor of 1e16 per second is assumed, and could be off by two or three powers of ten. Each 0.1 eV of error in the energy is about another, and r²SCAN+rVV10 mostly binds too strongly, so the true rate is probably higher, and may lie outside the range. A reaction may come first.", "150 °C": {"r²SCAN+rVV10": -9, "range_over_the_functionals": [-9, -3]}, "300 °C": {"r²SCAN+rVV10": -2, "range_over_the_functionals": [-3, 2]}}, "in_r²SCAN+rVV10": {"geometry": {"about": "A bond here is a distance within 0.4 Å of the sum of two covalent radii, or 0.3 Å with H.", "binding": "Its N is bonded to 1 Sn of the surface.", "bonds_to_the_surface": {"adsorbate N (which had bonds to 2 C) to surface Sn (which had bonds to 5 O)": {"ang": [2.25], "bond_index_ICOBI": [0.43]}}, "height_of_its_lowest_N_over_the_outermost_O_ang": 0.86, "its_most_changed_bonds_free_and_adsorbed_ang": {"C–N": [[1.334, 1.344], [1.334, 1.344]]}, "angles_free_and_adsorbed_deg": {"at its bonded N": [[117.1], [119.2]]}, "largest_move_in_the_slab_but_for_H_ang": {"Sn": 0.17}, "shortest_distance_to_its_periodic_images_ang": 7.46}, "parts_of_the_energy_eV": {"straining_the_slab": 0.31, "straining_the_adsorbate": 0.04, "joining_the_two_in_those_shapes": -2.41}, "rVV10's_term_within_the_whole_eV": -0.37, "bader_charges_e": {"net_on_the_adsorbate's_atoms": 0.17, "at_its_closest_bonds_before_and_after": {"adsorbate N (which had bonds to 2 C)": [-1.24, -1.36], "surface Sn (which had bonds to 5 O)": [2.53, 2.56]}}, "dipole_of_the_free_adsorbate_debye": 2.27, "shift_of_the_vacuum_level_on_adsorption_eV": -1.45, "other_relaxed_structures": [{"binding": "Its N is bonded to 1 Sn of the surface.", "closest_bonds": ["adsorbate N (which had bonds to 2 C) to surface Sn (which had bonds to 5 O), 2.29 Å"], "energy_from_the_same_zero_eV": -1.94}, {"binding": "2 of its C are each bonded to 1 O of the surface; its N is bonded to 1 Sn of the surface.", "closest_bonds": ["adsorbate C (which had bonds to 1 C, 1 H and 1 N) to surface O (which had bonds to 2 Sn), 1.39 Å", "adsorbate C (which had bonds to 2 C and 1 H) to surface O (which had bonds to 2 Sn), 1.43 Å"], "energy_from_the_same_zero_eV": -0.64}], "structure": {"about": "In Å, from the slab's nearest atom, with z along the outward normal.", "cell_ang": [[11.709, 0.0, 0.0], [4.018, 10.997, 0.0], [0.0, 0.0, 34.0]], "adsorbate": ["C 0.00 -0.02 5.02", "C 1.18 -0.16 4.31", "C 1.15 -0.15 2.93", "N 0.00 0.00 2.25", "C -1.15 0.14 2.93", "C -1.19 0.13 4.31", "H -0.01 -0.03 6.10", "H 2.13 -0.29 4.81", "H 2.05 -0.27 2.35", "H -2.05 0.27 2.35", "H -2.14 0.25 4.81"], "nearest_atoms_of_the_slab": ["Sn 0.00 0.00 0.00", "O 2.07 -0.09 0.04", "O -2.07 0.09 0.04", "O 1.90 -2.69 1.38", "O -1.90 2.69 1.38", "O -4.51 0.90 1.40", "O 4.51 -0.90 1.40", "Sn 3.24 -1.83 0.18", "Sn -3.24 1.83 0.18", "O -0.63 -1.97 0.06", "O 0.63 1.97 0.06", "Sn -2.63 -1.84 -0.20", "Sn 2.63 1.84 -0.20"]}}, "orbital_levels_from_the_vacuum_eV": {"about": "A thin slab's edges differ from a thick crystal's, and may be those of either face. An empty level within 1.2 eV of the vacuum is left out.", "r²SCAN+rVV10": {"clean_slab_over_the_whole_zone": {"highest_filled": -7.83, "lowest_empty": -6.4}, "free_adsorbate": {"highest_filled": -6.22, "lowest_empty": -1.66}, "with_the_adsorbate_on_the_mesh": {"highest_filled": -6.4, "lowest_empty": -4.92, "shares_of_those_on_the_adsorbate": [0.0, 0.01]}}, "HSE06": {"clean_slab_over_the_whole_zone": {"highest_filled": -8.64, "lowest_empty": -6.22}, "free_adsorbate": {"highest_filled": -7.09, "lowest_empty": -1.31}, "with_the_adsorbate_on_the_mesh": {"highest_filled": -7.21, "lowest_empty": -4.73, "shares_of_those_on_the_adsorbate": [0.0, 0.01]}}}, "runs_below": "They are those on the slab with its adsorbate, and any that ran out of memory. The references' had like inputs, and are left out with their warnings. The first steps were stopped after six on purpose, which the DFT code can call a failure.", "run_times": ["relaxations with a learned potential, and not DFT (155 atoms): 22 s on one shared H100.", "search for poses with the learned potential PET-MAD-S 1.6.0 and D3 (155 atoms): 1,302 s on 16 vCPUs (Intel Xeon).", "r²SCAN+rVV10 first steps from several poses in the DFT code, 3 runs (155 atoms): 320 to 552 s each on 8 vCPUs (AMD EPYC).", "r²SCAN+rVV10 relaxation, 2 runs (155 atoms): 109 to 133 s each on 8 vCPUs (AMD EPYC).", "run in the DFT code that needed more memory, 3 runs: 156 to 174 s each on 8 vCPUs (AMD EPYC).", "r²SCAN+rVV10 single point, 6 runs (155 atoms): 185 to 388 s each on 16 vCPUs (AMD EPYC, AMD EPYC 9755).", "rev-vdW-DF2 and RPBE single points (155 atoms): 79 s on 8 vCPUs (AMD EPYC).", "HSE06 single point (155 atoms): 16 s on one H200.", "ωB97M-V single point (155 atoms): 25 s on one H200."]}